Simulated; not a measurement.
{"material": "Rh(001) on ZnO(10−10) (wurtzite structure)", "family": "metal films on oxides and halides", "design": {"metal": "Rh(001)", "substrate": "ZnO(10-10)"}, "interface": "Rh(001) on ZnO(10−10) (wurtzite structure)", "metal_structure": "fcc", "model": "A clean film on a clean face, at 0 K. It is strained to a common cell with at least six of its atoms to a layer, and never to a smaller one or a multiple of that, even where the two lattices match, so it usually meets the face at many different sites. The work of adhesion is the work to part them, or twice the metal's surface energy if that is less. The contact angle follows from it by the Young–Dupré equation.", "method": "r²SCAN+rVV10 with PAW at 450 eV, in the DFT code. The learned potential PET-MAD searched for the face's reconstruction and the film's placing, and DFT relaxed the lowest that it found, with the ceramic's lower half held and the film's outer layers rigid. There is no dipole correction. Each material's crystal and surface energy, and an insulator's band edges, were calculated once beforehand, and aren't among this design's timed runs.", "check_against_measurements": {"summary": "The work of adhesion was compared with published wetting, mostly read at second hand (Harding 1970, Ogino 1973, Li 1992, Gladkikh 2015, and others). Nearly all is of liquid drops, whose works were divided by 0.78, the median ratio of the liquids' measured tensions to the calculated surface energies. On 46 pairs, changes were 0.73 J/m² off, against 0.84 for predicting none, but changes of substrate alone were no better than predicting none, and Fe, Co and Ni on silica came out about 1 J/m² too low. So the least change is supported only for a change of metal. A single contact angle, fitted to all pairs, does better, at 0.60. Pairs that reacted in the laboratory were left out, though some are allowed here, such as Ti on MgO. The angle was not scored, and the height and the barrier are unchecked. Three pairs that were found later, on Y₂O₃ and BaTiO₃, were missed by 0.4 to 0.6 J/m², and leave those figures nearly as they are. Only 16 of the listed crystals were compared, so the rest are unchecked, as are films of Sb, Bi and compounds.", "properties": {"work of adhesion": {"bar": "missed, with an error in a change of 0.73 J/m² where at most 0.45 was allowed, and 73% of signs right where 80% were needed", "least_change_taken_as_resolved": "0.8 J/m²"}}, "failed": {"a work of adhesion's change between two substrates": "an error in a change of 0.68 J/m², against a bar of 0.45 and 0.60 for predicting no change"}}, "warnings": ["A barrier below about 1 eV may be no barrier at all, since r²SCAN's Fermi level stops near its own conduction edge, which lies up to 0.8 eV below HSE06's."], "work_of_adhesion_J_per_m2": 2.24, "work_to_part_J_per_m2": 2.24, "work_to_part_before_sides_relax_J_per_m2": 2.87, "work_to_part_by_PET_MAD_J_per_m2": 1.67, "given_back_as_sides_relax_J_per_m2": {"film": 0.06, "ceramic": 0.56}, "contact_angle_degrees": 106, "metal_surface_energy_J_per_m2": 3.08, "ceramic_surface_energy_mean_of_both_faces_J_per_m2": 1.3, "first_layer_above_highest_ceramic_atom_angstrom": 1.98, "first_layer_to_nearest_ceramic_atom": {"Rh–Zn": {"least_angstrom": 2.55, "mean_angstrom": 2.67, "film_atoms": 7, "film_atoms_near_the_least": 6, "near_means_within_angstrom": 0.35}, "Rh–O": {"least_angstrom": 2.08, "mean_angstrom": 2.61, "film_atoms": 7, "film_atoms_near_the_least": 3, "near_means_within_angstrom": 0.35}}, "in_the_top_angstrom_of_a_cell_of_the_bare_face": "2 O and 2 Zn", "area_angstrom2": 50.3, "film_principal_strains": [0.0246, -0.0232], "angle_as_laid_between_film_shortest_in_plane_bond_and_face_shortest_repeat_degrees": 32.8, "k_mesh": [4, 3, 1], "electron_barrier_with_HSE06_edges_eV": 0.48, "ceramic_HSE06_gap_on_its_mesh_eV": 2.56, "barrier_range_over_the_middle_atoms_eV": 0.46, "barrier_definition": "The bulk's HSE06 conduction edge, lined up on the electrostatic potential at the slab's middle atoms, less the slab's r²SCAN+rVV10 Fermi level. The range is the span of those atoms' line-ups. That span is between single sites of a thin, relaxed slab, and isn't the mean's error. In 173 test designs the innermost atoms alone moved the mean by at most about 0.25 eV.", "bulk_HSE06_and_r2SCAN_edges_seconds_on_16_CPUs": 14, "structure_relaxed_by_PET_MAD": {"cell_angstrom": [[3.225, 5.195, 0.0], [-6.45, 5.195, 0.0], [0.0, 0.0, 25.244]], "elements": ["Zn", "Zn", "Zn", "O", "O", "O", "Zn", "Zn", "Zn", "O", "O", "O", "Zn", "Zn", "Zn", "O", "O", "O", "Zn", "Zn", "Zn", "O", "O", "O", "Zn", "Zn", "Zn", "O", "O", "O", "Zn", "Zn", "Zn", "O", "O", "O", "Rh", "Rh", "Rh", "Rh", "Rh", "Rh", "Rh", "Rh", "Rh", "Rh", "Rh", "Rh", "Rh", "Rh", "Rh", "Rh", "Rh", "Rh", "Rh", "Rh", "Rh", "Rh", "Rh", "Rh", "Rh", "Rh", "Rh", "Rh"], "positions_angstrom": [[-0.003, 5.362, 5.77], [-3.228, 5.362, 5.77], [-0.003, 0.166, 5.77], [0.0, 7.181, 5.5], [-3.225, 7.181, 5.5], [0.0, 1.986, 5.5], [-1.612, 7.779, 6.318], [-4.837, 7.779, 6.318], [-1.612, 2.583, 6.318], [-4.84, 4.55, 6.381], [1.61, 4.55, 6.381], [-1.615, 4.55, 6.381], [-1.613, 5.197, 8.28], [-4.838, 5.197, 8.28], [1.612, 5.197, 8.28], [-1.613, 7.169, 8.28], [-4.838, 7.169, 8.28], [-1.613, 1.973, 8.28], [-3.223, 2.589, 9.163], [-3.23, 7.789, 9.158], [-0.001, 2.603, 9.183], [-3.226, 4.569, 9.22], [-3.223, 9.763, 9.201], [0.007, 4.584, 9.24], [0.066, 5.164, 11.148], [-3.219, 5.18, 11.099], [-3.26, 10.358, 11.078], [-0.014, 7.144, 11.038], [-3.234, 7.144, 11.024], [-0.045, 1.933, 11.041], [-1.639, 7.743, 11.976], [1.585, 2.36, 12.076], [-1.662, 2.536, 12.06], [-4.85, 4.601, 12.034], [1.662, 4.39, 12.012], [-1.594, 4.534, 11.979], [-4.294, 9.251, 14.036], [-5.641, 11.477, 14.139], [-7.028, 13.645, 14.193], [-8.381, 15.888, 13.954], [-3.357, 12.91, 14.169], [-7.954, 9.974, 14.029], [-9.345, 12.186, 14.122], [-4.736, 7.333, 15.943], [-6.125, 9.574, 15.958], [-7.513, 11.792, 15.959], [-8.922, 14.029, 15.937], [-3.793, 11.058, 15.946], [-5.196, 13.293, 15.984], [-6.574, 15.52, 15.962], [-4.273, 9.209, 17.85], [-5.656, 11.436, 17.85], [-7.038, 13.662, 17.85], [-8.42, 15.889, 17.85], [-3.352, 12.92, 17.85], [-7.959, 9.951, 17.85], [-9.342, 12.178, 17.85], [-4.734, 7.354, 19.744], [-6.116, 9.58, 19.744], [-7.498, 11.807, 19.744], [-8.881, 14.033, 19.744], [-3.813, 11.065, 19.744], [-5.195, 13.291, 19.744], [-6.577, 15.518, 19.744]]}, "structure_relaxed_by_DFT": {"cell_angstrom": [[3.225, 5.195, 0.0], [-6.45, 5.195, 0.0], [0.0, 0.0, 25.244]], "elements": ["Zn", "Zn", "Zn", "O", "O", "O", "Zn", "Zn", "Zn", "O", "O", "O", "Zn", "Zn", "Zn", "O", "O", "O", "Zn", "Zn", "Zn", "O", "O", "O", "Zn", "Zn", "Zn", "O", "O", "O", "Zn", "Zn", "Zn", "O", "O", "O", "Rh", "Rh", "Rh", "Rh", "Rh", "Rh", "Rh", "Rh", "Rh", "Rh", "Rh", "Rh", "Rh", "Rh", "Rh", "Rh", "Rh", "Rh", "Rh", "Rh", "Rh", "Rh", "Rh", "Rh", "Rh", "Rh", "Rh", "Rh"], "positions_angstrom": [[-0.003, 5.362, 5.77], [-3.228, 5.362, 5.77], [-0.003, 0.166, 5.77], [0.0, 7.181, 5.5], [-3.225, 7.181, 5.5], [0.0, 1.986, 5.5], [-1.612, 7.779, 6.318], [-4.837, 7.779, 6.318], [-1.612, 2.583, 6.318], [-4.84, 4.55, 6.381], [1.61, 4.55, 6.381], [-1.615, 4.55, 6.381], [-1.613, 5.197, 8.28], [-4.838, 5.197, 8.28], [1.612, 5.197, 8.28], [-1.613, 7.169, 8.28], [-4.838, 7.169, 8.28], [-1.613, 1.973, 8.28], [-3.222, 2.582, 9.172], [-3.23, 7.791, 9.16], [-0.0, 2.596, 9.191], [-3.228, 4.56, 9.193], [-3.221, 9.763, 9.19], [0.006, 4.576, 9.213], [0.056, 5.159, 11.124], [-3.226, 5.173, 11.074], [-3.246, 10.358, 11.077], [-0.028, 7.135, 11.024], [-3.258, 7.134, 11.004], [-0.05, 1.928, 11.031], [-1.664, 7.714, 11.964], [1.575, 2.36, 12.078], [-1.675, 2.517, 12.06], [-4.834, 4.579, 12.036], [1.658, 4.409, 11.984], [-1.602, 4.514, 11.926], [-4.284, 9.231, 14.004], [-5.649, 11.45, 14.111], [-7.007, 13.67, 14.126], [-8.398, 15.912, 13.944], [-3.356, 12.926, 14.142], [-7.952, 9.978, 13.982], [-9.343, 12.181, 14.109], [-4.731, 7.347, 15.913], [-6.121, 9.583, 15.917], [-7.504, 11.81, 15.916], [-8.902, 14.038, 15.899], [-3.789, 11.063, 15.913], [-5.196, 13.296, 15.936], [-6.569, 15.527, 15.927], [-4.272, 9.213, 17.812], [-5.654, 11.44, 17.812], [-7.036, 13.667, 17.812], [-8.419, 15.893, 17.812], [-3.35, 12.924, 17.812], [-7.958, 9.956, 17.812], [-9.34, 12.182, 17.812], [-4.733, 7.358, 19.706], [-6.115, 9.584, 19.706], [-7.497, 11.811, 19.706], [-8.879, 14.038, 19.706], [-3.811, 11.069, 19.706], [-5.193, 13.296, 19.706], [-6.576, 15.522, 19.706]]}, "run_times": ["search of a film's placings with PET-MAD (64 atoms): 40 s on 16 vCPUs (AMD EPYC).", "r²SCAN+rVV10 relaxation of a slab, 5 runs (28 to 64 atoms): 22 to 126 s each on 16 vCPUs (AMD EPYC, Intel Xeon).", "r²SCAN+rVV10 levels of a slab (64 atoms): 34 s on 16 vCPUs (Intel Xeon)."]}